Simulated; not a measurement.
{"formula": "Y2Ir3PtAl4", "space_group": "P-4m2", "property": "Bader charges", "method": {"name": "r²SCAN, with Bader's analysis of the density", "program": "our DFT code", "known_error": "In our tests on over 100 crystals, our DFT code's and VASP's mean charges of an element differed by 0.01 e in the median, and by about 0.3 e at most, in perchlorates, where our DFT code's match a calculation with all the electrons."}, "notes": ["Sites are numbered by element in the order of the structure's list, and are given only where an element's atoms differ by 0.05 e or more.", "A Bader charge is not an oxidation state: in a salt it's usually smaller, and in an alloy it also counts how the atoms share the space.", "Our own script averages the atoms' charges, and gives any maximum of the density on a bond between two like atoms of a non-metal or metalloid to those atoms.", "Electrons between the atoms, as in an electride, count as an atom's unless the density has a maximum there.", "The values leave out spin–orbit coupling."], "structure": {"cell": {"a": 4.147, "c": 10.38}, "sites": [["Y", "2g", 0, 0.5, 0.2462], ["Ir", "1a", 0, 0, 0], ["Ir", "2g", 0, 0.5, 0.6363], ["Pt", "1b", 0.5, 0.5, 0], ["Al", "1c", 0.5, 0.5, 0.5], ["Al", "1d", 0, 0, 0.5], ["Al", "2g", 0, 0.5, 0.8728]], "relaxed_in": "r²SCAN", "starting_structure": "a calculated one from the Alexandria database"}, "values": {"mean_charges_e": {"Y": 1.84, "Ir": -3.12, "Pt": -2.06, "Al": 1.93}, "charges_of_unlike_sites_e": {"Ir1": -2.17, "Ir2": -3.59, "Al1": 1.9, "Al2": 1.91, "Al3": 1.96}, "mean_basin_volumes_Å3": {"Y": 15.2, "Ir": 32.4, "Pt": 25.8, "Al": 6.3}}, "ground_state": {"method": "r²SCAN", "program": "our DFT code", "energy_above_hull_meV_per_atom": 56, "magnetic_order": "none"}, "run_times": {"this_property": ["Our DFT code, r²SCAN single point with Bader charges (10 atoms, 486 k-points): 40 s on 4 vCPUs (AMD EPYC)."]}}